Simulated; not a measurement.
{"formula": "Sr2Mg3Cu2", "space_group": "C2/m", "property": "surface energy and work function", "of": {"face": "(2 0 -1)", "terminations": ["Mg, with Cu at 0.40 Å, Mg at 0.75 Å and Cu at 1.11 Å beneath it as cut", "2 Sr, with Mg at 1.98 Å beneath it as cut"]}, "method": {"name": "r²SCAN on a slab", "program": "dft", "known_error": "In our r²SCAN tests, work functions were 0.2 eV too low on average and up to 0.7 (37 faces of 16 crystals), and five elements' mean surface energies within 21% of measurement; compounds' are untested."}, "notes": ["The surface stress is rough: in our test on one face of a metal, it went from 0.8 to 1.9 N/m with the mesh and the thickness.", "The cut breaks 24.5 Sr–Mg (3.54 to 3.66 Å) and 12.3 Sr–Cu (3.17 to 3.45 Å) bonds per nm², for the two new faces together.", "The slab's two sides differ, so its energy and stress are their means, and any pair of numbers is in the order of the terminations.", "The slab is bare and stoichiometric. A learned potential (PET-OMat) chose its cut and starting positions, from which r²SCAN relaxed it, with its middle held. A reconstruction may have been missed, and no other thickness was tried."], "values": {"mean_surface_energy_J_per_m2": 0.69, "work_function_eV": [3.6, 2.77], "mean_tensile_surface_stress_averaged_over_directions_N_per_m": 0.4, "outer_atoms_move_out_from_slab_middle_A": [{"Mg": -0.07}, {"Sr": -0.09}]}, "structure": {"cell": {"a": 11.353, "b": 4.404, "c": 8.01, "beta": 117.18}, "sites": [["Sr", "4i", 0.3623, 0, 0.2227], ["Mg", "2a", 0, 0, 0], ["Mg", "4i", 0.1468, 0, 0.4318], ["Cu", "4i", 0.364, 0, 0.7937]], "relaxed_in": "r²SCAN", "starting_structure": "a calculated one from the Alexandria database", "slab": {"atoms": 21, "thickness_A": 16.4, "surface_cell": {"a": 4.4, "b": 7.73, "gamma": 73.4}}}, "ground_state": {"method": "r²SCAN", "program": "dft", "energy_above_hull_meV_per_atom": 45, "magnetic_order": "none"}, "notes_on_the_results": {"notes": ["Another cut of this face gives 0.7 J/m²."]}, "run_times": {"this_property": ["The learned potential PET-OMat, first guess at the structure, which DFT may not use (7 atoms): 9 s on 4 vCPUs (AMD EPYC).", "The learned potential PET-OMat, screening and relaxations of candidate slabs, 3 runs (at most 112 atoms): from 26 s (1 face) to 1.8 min (14 faces) on 16 vCPUs, summing to 2.8 min.", "r²SCAN relaxation in a fixed cell, 5 runs (cell with vacuum): from 38 s (14 atoms, 81 k-points, 3 steps) to 2.1 min (28 atoms, 36 k-points, 4 steps) on 16 vCPUs, summing to 6.1 min.", "r²SCAN single point, 10 runs: from 22 s (7 atoms, 1,092 k-points) to 3.0 min (42 atoms, 52 k-points, cell with vacuum) on 16 vCPUs, summing to 13 min.", "Together these used 5.9 vCPU-hours.", "These runs were for 5 cuts of its faces together."]}}